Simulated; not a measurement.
{"formula": "KAg2AsO4", "space_group": "I-42m", "property": "Pockels effect", "method": {"name": "r²SCAN perturbation theory for χ⁽²⁾, the Raman tensors, the Born charges and the vibrations at Γ, in a clamped cell at 0 K and at low optical frequency", "program": "The DFT code, with our own scripts for combining those by Veithen, Gonze and Ghosez's formula", "known_error": "In our tests of χ⁽²⁾, from which the electrons' part follows, on CdTe, ZnGeP₂, GaAs and ZnO, whose gaps in r²SCAN are under 1.5 eV, the largest entries were 1.2, 1.2, 1.35 and 3.2 times those measured with infrared light (ZnO's by Zu et al., arXiv:2304.14532), and a smaller entry was far rougher."}, "notes": ["The electrons' response keeps r²SCAN's own gap, which is about 0.7 eV on its k-mesh, though a mesh can miss the band edges. The electrons' part of r doesn't rest on the vibrations, and is given for its own best directions.", "The remaining notes are on the crystal's structure and ground state.", "r²SCAN puts Cu's and Ag's filled d levels too high, so such a compound's gap is typically 0.8 to 1.5 eV too narrow, and can close."], "structure": {"cell": {"a": 5.936, "c": 6.942}, "sites": [["K", "2a", 0, 0, 0], ["Ag", "4d", 0, 0.5, 0.25], ["As", "2b", 0, 0, 0.5], ["O", "8i", 0.1668, 0.1668, 0.6394]], "relaxed_in": "r²SCAN", "starting_structure": "a measured one from the Crystallography Open Database"}, "values": {"largest_r_pm_per_V": null, "largest_n3r_pm_per_V": null, "largest_n3r_over_the_permittivity_along_the_field_pm_per_V": null, "largest_electrons_part_pm_per_V": 2.18, "refractive_indices_for_light_polarised": {"across c": 1.959, "along c": 1.898}}, "ground_state": {"method": "r²SCAN", "program": "dft", "energy_above_hull_meV_per_atom": 0, "magnetic_order": "none"}, "notes_on_the_results": {"notes": ["No r is given. A vibration at Γ is imaginary, at 36i cm⁻¹, so in r²SCAN the crystal would distort, unless zero-point motion or heat holds it. The ions' response is given only at a minimum. That vibration's kinetic energy is 100% Ag. Moving the atoms along the vibration at 36i cm⁻¹ would lower the space group to I222."]}, "run_times": {"this_property": ["r²SCAN DFPT Raman tensors and χ⁽²⁾ with their ground state (8 atoms, 5×5×5 k-mesh, 6×6×6 k-mesh for the density and further k-points of its own for the field's response): 73 s on 16 vCPUs (AMD EPYC).", "r²SCAN DFPT Γ-point phonons, permittivity and Born charges with their ground state (8 atoms, 5×5×5 k-mesh, further k-points of its own for the field's response): 24 s on 16 vCPUs (AMD EPYC).", "Together these used 26 vCPU-minutes."]}}